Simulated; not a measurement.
{"formula": "MoNi3P2", "space_group": "Pmc2_1", "property": "band gap", "method": {"name": "HSE06, without phonons or spin–orbit coupling", "program": "dft", "known_error": "In our tests HSE06 closed several narrow gaps, of up to 0.3 eV, and an optical one of 0.75 eV. A zero can also be false where the real crystal has a lower symmetry."}, "values": {"band_gap_eV": 0.0}, "structure": {"cell": {"a": 3.547, "b": 6.774, "c": 5.779}, "sites": [["Mo", "2a", 0, 0.0743, 0], ["Ni", "2a", 0, 0.327, 0.3918], ["Ni", "2b", 0.5, 0.1965, 0.6679], ["Ni", "2b", 0.5, 0.4055, 0.0618], ["P", "2a", 0, 0.3725, 0.7789], ["P", "2b", 0.5, 0.1304, 0.2905]], "relaxed_in": "r²SCAN", "starting_structure": "a guess, made by putting other elements into another crystal's structure, and relaxing or resizing it with learned potentials"}, "ground_state": {"method": "r²SCAN", "program": "dft", "energy_above_hull_meV_per_atom": 0, "band_gap_eV": 0.0, "magnetic_order": "none"}, "run_times": {"this_property": ["HSE06 single point with band energies (12 atoms, 108 k-points, bands at 14 k-points): 32 s on 16 vCPUs (AMD EPYC)."]}}